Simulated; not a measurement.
{"formula": "VPd4Pt", "space_group": "P2/m", "property": "magnetic ground state among collinear orders", "method": {"name": "r²SCAN", "program": "dft", "known_error": "On metals of V to Ni other than oxides and halides in our tests, it told rightly whether a magnet has a net moment or is an antiferromagnet in 82 of 96, made strong magnets' net moments 14% too large on average, and gave moments to 13 of 22 that have no magnetic order. Its competing phases and elements may have used any of our builds. Put on one zero, their energies agreed within 0.13 meV per atom in nine of ten, but about one magnetic run in fifty ended in another state."}, "notes": ["The moments are spins alone, and a site's is that within a sphere whose radius is about 0.4 of its atom's shortest bond.", "A label such as Pd1 counts that element's sites, in the structure's order.", "The values with spin–orbit coupling rest on a further run, with no atom moved and the spins started along c. All the others leave it out.", "Plain r²SCAN's moments in the antiferromagnetic metals that we tested were about right where the measured ones are large, but 1 to 2 μB too high where those are about 2 μB or less. Plain r²SCAN also gives moments, small or large, to many metals that have no magnetic order."], "caution": "Some of these results are doubtful; see the notes after them.", "structure": {"cell": {"a": 4.76, "b": 2.774, "c": 6.707, "beta": 90.11}, "sites": [["V", "1a", 0, 0, 0], ["Pd", "2m", 0.3257, 0, 0.3273], ["Pd", "2n", 0.1648, 0.5, 0.6733], ["Pt", "1e", 0.5, 0.5, 0]], "relaxed_in": "r²SCAN", "starting_structure": "a calculated one from the Alexandria database"}, "values": {"magnetic_order": "antiferromagnetic", "kind_of_order_is_decided_in_this_method": true, "net_moment_μB_per_formula_unit": 0.0, "site_moments_μB": {"V": [1.62, -1.62], "Pd1": [0.05, -0.05]}, "with_spin_orbit": {"sizes_of_spin_moments_μB": {"V": 1.62}}, "without_it_on_the_same_k_points": {"sizes_of_spin_moments_μB": {"V": 1.63}}, "list_of_orders": [{"order": "the ground state's order (spins opposed in all of the V–V pairs at 2.80 Å, all at 4.73 Å and half at 6.68 Å)", "energy_meV_per_magnetic_atom": -69}, {"order": "spins opposed in all of the V–V pairs at 2.80 Å, all at 4.73 Å and none at 6.68 Å", "energy_meV_per_magnetic_atom": -65}, {"order": "spins opposed in all of the V–V pairs at 2.80 Å, all at 4.73 Å and all at 6.68 Å", "energy_meV_per_magnetic_atom": -64}, {"order": "spins opposed in all of the V–V pairs at 2.80 Å, none at 4.73 Å and all at 6.68 Å", "energy_meV_per_magnetic_atom": -22}, {"order": "parallel spins", "energy_meV_per_magnetic_atom": 0}]}, "ground_state": {"method": "r²SCAN", "program": "dft", "energy_above_hull_meV_per_atom": 44}, "notes_on_the_results": {"notes": ["By their coarse meshes of k-points, the list's energies can be several meV off.", "Spins are opposed in all of the V–V pairs at 2.77 Å.", "This is the lowest state found from 11 collinear starts. The list's distances and energies, per V, are from rougher runs with fewer k-points, on the structure relaxed from parallel spins. With the two compared states relaxed and with the full k-points, this state lies 82 meV per V below parallel spins. The list leaves out further states, from −16.2 up."]}}